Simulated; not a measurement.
{"formula": "Hf2NiSi", "space_group": "P2_1/m", "property": "orbital make-up of the electronic states", "method": {"name": "r²SCAN, with Löwdin's projections of the states", "program": "our DFT code", "known_error": "In our tests on 61 crystals, our DFT code and VASP agreed within 0.05 eV on a centre and 1 point on a share nine times in ten, but another choice of orbitals often changes a share by 10 to 60% of itself, and typically moves a centre by 0.1 eV, or by 0.3 for an early metal's d and 0.7 for a metal's p."}, "notes": ["Our DFT code projects the states on free atoms' orbitals, made orthogonal by Löwdin's method, and our own script averages over energy, so counts and shares are approximate.", "A shell's centre is the mean energy of the middle 80% of its filled states, over all its element's atoms, and its marks are the means around their 10% and 90% points. Its count includes its share of the bonds, so a formally empty shell has one too.", "Energies are from the Fermi level, and states are counted down to −12 eV, or −17 for Hf 5d and Si 3p. A shell may have gaps between its marks, so its centre is a mean and needn't be a level. Weight in a distant band can pull a mark far out, and the centre too.", "Densities of states are of both spins, and are converged to about 5%, except beside narrow peaks and in dips. Those at the Fermi level are averaged over about 0.1 eV, so beside a steep edge they take in its tail.", "The rest of the states lies in shells that aren't named, such as most elements' outer s, or in no orbital, as between the atoms. Most metals' empty p shells aren't projected on, so their neighbours' counts and shares take in part of that weight.", "These states are calculated without spin–orbit coupling, which would split Hf 5d."], "values": {"filled_shells": {"Hf 5d": {"electrons_per_atom": 3.1, "centre_eV": -2.1, "lower_mark_eV": -5.6, "upper_mark_eV": -0.3}, "Ni 3d": {"electrons_per_atom": 8.7, "centre_eV": -2.45, "lower_mark_eV": -3.6, "upper_mark_eV": -1.2}, "Si 3p": {"electrons_per_atom": 3.2, "centre_eV": -3.14, "lower_mark_eV": -5.4, "upper_mark_eV": -0.8}}, "states_at_the_fermi_level_per_eV_per_atom": 0.62, "mean_states_per_eV_per_atom_in_ranges_from_the_fermi_level": {"−1.5 to 0 eV": 0.86, "−0.3 to 0 eV": 0.9, "0 to 0.3 eV": 0.62, "0 to 1.5 eV": 0.56}, "shares_at_the_fermi_level_percent": {"Hf 5d": 64, "Ni 3d": 18, "Si 3p": 8, "the rest": 10}, "states_at_the_fermi_level_per_eV_per_atom_of_its_element": {"Hf 5d": 0.8, "Ni 3d": 0.45, "Si 3p": 0.19}}, "structure": {"cell": {"a": 5.275, "b": 3.63, "c": 7.472, "beta": 109.8}, "sites": [["Hf", "2e", 0.2051, 0.25, 0.4191], ["Hf", "2e", 0.726, 0.25, 0.9344], ["Ni", "2e", 0.1421, 0.25, 0.793], ["Si", "2e", 0.6388, 0.25, 0.2889]], "relaxed_in": "r²SCAN", "starting_structure": "a calculated one from the Alexandria database"}, "ground_state": {"method": "r²SCAN", "program": "our DFT code", "energy_above_hull_meV_per_atom": 52, "magnetic_order": "none"}, "notes_on_the_results": {"notes": ["Within 1.5 eV of the Fermi level the density of states, per eV and atom and averaged over about 0.1 eV, is highest (1.11) at −0.30 eV. Within 1.5 eV of the Fermi level it is lowest (0.42) at the upper end of that range."]}, "run_times": {"this_property": ["Our DFT code, r²SCAN single point with density of states (8 atoms, 350 k-points, 2,340-point k-mesh for the density of states): 43 s on 16 vCPUs (AMD EPYC)."]}}